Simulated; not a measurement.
{"formula": "SrCu2GeSe4", "space_group": "I222", "property": "orbital make-up of the electronic states", "method": {"name": "r²SCAN, with Löwdin's projections of the states", "program": "our DFT code", "known_error": "In our tests on 61 crystals, our DFT code and VASP agreed within 0.05 eV on a centre and 1 point on a share nine times in ten, but another choice of orbitals often changes a share by 10 to 60% of itself, and typically moves a centre by 0.1 eV, or by 0.3 for an early metal's d and 0.7 for a metal's p."}, "notes": ["Our DFT code projects the states on free atoms' orbitals, made orthogonal by Löwdin's method, and our own script averages over energy, so counts and shares are approximate.", "A shell's centre is the mean energy of the middle 80% of its filled states, over all its element's atoms, and its marks are the means around their 10% and 90% points. Its count includes its share of the bonds, so a formally empty shell has one too.", "Energies are from the valence-band top, and states are counted down to −12 eV, or −17 for Ge 4s, Ge 4p and Se 4p. A shell may have gaps between its marks, so its centre is a mean and needn't be a level. Weight in a distant band can pull a mark far out, and the centre too.", "The shares of the highest filled and the lowest empty state are means over any states that are degenerate with them. Those within 0.3 eV can differ, since a flatter band nearby can outweigh that state.", "The rest of the states lies in shells that aren't named, such as most elements' outer s, or in no orbital, as between the atoms. Most metals' empty p shells aren't projected on, so their neighbours' counts and shares take in part of that weight.", "The empty d shell of Sr is projected on for the shares, and not for the counts.", "The d shell of Sr is wide enough to take in part of the neighbours' states, so its weight in the filled states can be too high.", "These states are calculated without spin–orbit coupling, which would split Se 4p.", "The remaining notes are on the crystal's structure and ground state.", "r²SCAN puts Cu's and Ag's filled d levels too high, so such a compound's gap is typically 0.6 to 1.1 eV too narrow, and can close."], "values": {"filled_shells": {"Cu 3d": {"electrons_per_atom": 9.8, "centre_eV": -2.38, "lower_mark_eV": -3.8, "upper_mark_eV": -1.6}, "Ge 4s": {"electrons_per_atom": 1.3, "centre_eV": -10.75, "lower_mark_eV": -15.3, "upper_mark_eV": -7.4}, "Ge 4p": {"electrons_per_atom": 2.3, "centre_eV": null, "lower_mark_eV": null, "upper_mark_eV": -3.3}, "Se 4p": {"electrons_per_atom": 4.8, "centre_eV": -3.85, "lower_mark_eV": -6.2, "upper_mark_eV": -1.8}}, "shares_within_0.3_eV_of_the_valence_band_top_percent": {"Se 4p": 44, "Cu 3d": 42, "Ge 4p": 1, "Sr 4d": 1, "the rest": 11}, "shares_within_0.3_eV_of_the_conduction_band_bottom_percent": {"Se 4p": 39, "Ge 4s": 29, "Sr 4d": 16, "Cu 3d": 7, "the rest": 9}, "shares_of_the_highest_filled_state_percent": {"Se 4p": 48, "Cu 3d": 41, "the rest": 11}, "shares_of_the_lowest_empty_state_percent": {"Se 4p": 36, "Ge 4s": 30, "Sr 4d": 19, "Cu 3d": 7, "the rest": 9}}, "structure": {"cell": {"a": 6.567, "b": 7.32, "c": 8.049}, "sites": [["Sr", "2a", 0, 0, 0], ["Cu", "4j", 0, 0.5, 0.1637], ["Ge", "2c", 0, 0, 0.5], ["Se", "8k", 0.2125, 0.1836, 0.6707]], "relaxed_in": "r²SCAN", "starting_structure": "a calculated one from the Alexandria database"}, "ground_state": {"method": "r²SCAN", "program": "our DFT code", "energy_above_hull_meV_per_atom": 58, "magnetic_order": "none"}, "notes_on_the_results": {"notes": ["Part of Ge 4p lies far down, among the s bands, which pull its lower mark down to −14.1 eV, and can pull its centre too, which comes out at −7.00 eV, so neither is given as a value.", "The remaining notes are on the crystal's structure and ground state.", "Another structure of this formula, one from the Materials Project in space group Ama2, lies 47 meV per atom below the crystal."]}, "run_times": {"this_property": ["Our DFT code, r²SCAN single point with density of states, 2 runs (8 atoms, 7×7×7 k-mesh, 12×12×12 k-mesh for the density of states): 42 to 45 s each on 16 vCPUs (AMD EPYC).", "Of these, the runs added for the analysis of the shells (methods run: r²SCAN) used 12 vCPU-minutes.", "Of these, the runs added for the analysis of the band edges (methods run: r²SCAN) used 11 vCPU-minutes.", "A calculation may also rest on runs that weren't added for it."]}}